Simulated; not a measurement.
{"formula": "Y2Ir3Cu", "space_group": "R-3m", "property": "orbital make-up of the electronic states", "method": {"name": "r²SCAN, with Löwdin's projections of the states", "program": "our DFT code", "known_error": "In our tests on 61 crystals, our DFT code and VASP agreed within 0.05 eV on a centre and 1 point on a share nine times in ten, but another choice of orbitals often changes a share by 10 to 60% of itself, and typically moves a centre by 0.1 eV, or by 0.3 for an early metal's d and 0.7 for a metal's p."}, "notes": ["Our DFT code projects the states on free atoms' orbitals, made orthogonal by Löwdin's method, and our own script averages over energy, so counts and shares are approximate.", "A shell's centre is the mean energy of the middle 80% of its filled states, over all its element's atoms, and its marks are the means around their 10% and 90% points. Its count includes its share of the bonds, so a formally empty shell has one too.", "Energies are from the Fermi level, and states are counted down to −12 eV, or −17 for Y 4d. A shell may have gaps between its marks, so its centre is a mean and needn't be a level. Weight in a distant band can pull a mark far out, and the centre too.", "Densities of states are of both spins, and are converged to about 5%, except beside narrow peaks and in dips. Those at the Fermi level are averaged over about 0.1 eV, so beside a steep edge they take in its tail.", "The rest of the states lies in shells that aren't named, such as most elements' outer s, or in no orbital, as between the atoms. Most metals' empty p shells aren't projected on, so their neighbours' counts and shares take in part of that weight.", "The d shell of Y is wide enough to take in part of the neighbours' states, so its weight in the filled states and at the Fermi level can be too high.", "These states are calculated without spin–orbit coupling, which would split Ir 5d."], "values": {"filled_shells": {"Y 4d": {"electrons_per_atom": 2.2, "centre_eV": -2.9, "lower_mark_eV": -5.4, "upper_mark_eV": -0.5}, "Ir 5d": {"electrons_per_atom": 8.0, "centre_eV": -2.89, "lower_mark_eV": -5.0, "upper_mark_eV": -0.7}, "Cu 3d": {"electrons_per_atom": 9.6, "centre_eV": -3.39, "lower_mark_eV": -4.6, "upper_mark_eV": -1.9}}, "states_at_the_fermi_level_per_eV_per_atom": 0.7, "mean_states_per_eV_per_atom_in_ranges_from_the_fermi_level": {"−1.5 to 0 eV": 0.8, "−0.3 to 0 eV": 0.7, "0 to 0.3 eV": 0.73, "0 to 1.5 eV": 0.55}, "shares_at_the_fermi_level_percent": {"Ir 5d": 55, "Y 4d": 22, "Cu 3d": 7, "the rest": 17}, "states_at_the_fermi_level_per_eV_per_atom_of_its_element": {"Y 4d": 0.46, "Ir 5d": 0.77, "Cu 3d": 0.28}}, "structure": {"cell": {"a": 5.405, "c": 12.353}, "sites": [["Y", "6c", 0, 0, 0.3741], ["Ir", "9d", 0.5, 0, 0.5], ["Cu", "3a", 0, 0, 0]], "relaxed_in": "r²SCAN", "starting_structure": "a calculated one from the Alexandria database"}, "ground_state": {"method": "r²SCAN", "program": "our DFT code", "energy_above_hull_meV_per_atom": 18, "magnetic_order": "none"}, "notes_on_the_results": {"notes": ["Within 1.5 eV of the Fermi level the density of states, per eV and atom and averaged over about 0.1 eV, is highest (1.30) at −0.45 eV. It stays above half of that from −0.62 to +0.33 eV. Within 1.5 eV of the Fermi level it is lowest (0.35) at +1.45 eV."]}, "run_times": {"this_property": ["Our DFT code, r²SCAN single point with density of states (6 atoms, 8×8×8 k-mesh, 15×15×15 k-mesh for the density of states): 12 s on 16 vCPUs (AMD EPYC)."]}}